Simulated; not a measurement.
{"formula": "RhPd2Zn3Ga3", "space_group": "P-62m", "property": "Bader charges", "method": {"name": "r²SCAN, with Bader's analysis of the density", "program": "our DFT code", "known_error": "In our tests on over 100 crystals, our DFT code's and VASP's mean charges of an element differed by 0.01 e in the median, and by about 0.3 e at most, in perchlorates, where our DFT code's match a calculation with all the electrons."}, "notes": ["A Bader charge is not an oxidation state: in a salt it's usually smaller, and in an alloy it also counts how the atoms share the space.", "Our own script averages the atoms' charges, and gives any maximum of the density on a bond between two like atoms of a non-metal or metalloid to those atoms.", "Electrons between the atoms, as in an electride, count as an atom's unless the density has a maximum there."], "values": {"mean_charges_e": {"Rh": -0.92, "Pd": -0.72, "Zn": 0.38, "Ga": 0.4}, "mean_basin_volumes_Å3": {"Rh": 17.8, "Pd": 18.0, "Zn": 12.6, "Ga": 13.5}}, "structure": {"cell": {"a": 7.173, "c": 2.961}, "sites": [["Rh", "1a", 0, 0, 0], ["Pd", "2d", "1/3", "2/3", 0.5], ["Zn", "3f", 0.3792, 0, 0], ["Ga", "3g", 0.7132, 0, 0.5]], "relaxed_in": "r²SCAN", "starting_structure": "a calculated one from the Alexandria database"}, "ground_state": {"method": "r²SCAN", "program": "our DFT code", "energy_above_hull_meV_per_atom": 88, "magnetic_order": "none"}, "run_times": {"this_property": ["Our DFT code, r²SCAN single point with Bader charges (9 atoms, 833 k-points): 41 s on 4 vCPUs (AMD EPYC)."]}}